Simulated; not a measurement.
{"formula": "ZrAuZn", "space_group": "Immm", "property": "Mössbauer parameters", "of": {"nucleus": "197Au"}, "method": {"name": "r²SCAN", "program": "dft", "known_error": "Those of linear gold(I) were 11 to 38% too small, and those of square-planar gold(III) up to 1.9 mm/s off, most of all where the measured one is near zero."}, "notes": ["Spin–orbit coupling is left out, which can move the gradients at and beside Au. In our tests it moved some heavy elements' by next to nothing, and Bi's in Bi₂Se₃ by over half.", "The line was fitted to shifts from −1.47 to +2.45 mm/s, so one outside that range may be further off."], "values": {"sites": {"Au": {"isomer_shift_mm_per_s": null, "quadrupole_splitting_mm_per_s": 2.87, "Vzz_1e21_V_per_m2": 27.1, "asymmetry": 0.01, "Vzz_axis": "along b (towards a neighbouring Zn)"}}}, "structure": {"cell": {"a": 4.547, "b": 5.798, "c": 7.979}, "sites": [["Zr", "4g", 0, 0.2525, 0], ["Au", "4i", 0, 0, 0.3254], ["Zn", "4j", 0.5, 0, 0.1607]], "relaxed_in": "r²SCAN", "starting_structure": "a calculated one from the Alexandria database"}, "ground_state": {"method": "r²SCAN", "program": "dft", "energy_above_hull_meV_per_atom": 19, "magnetic_order": "none"}, "notes_on_the_results": {"notes": ["The parameters are for atoms at rest. Velocities are for the γ ray of 77.3 keV. The splitting has the sign of eQVzz, for the ground level's tabulated quadrupole moment Q of +547 mb (Stone, IAEA, INDC(NDS)-0833, 2021).", "At Au the isomer shift comes out as +4.39 mm/s.", "By Löwdin's projections in the DFT code, Au's d orbitals hold 9.60 electrons, and dxy + dx²−y² − (dxz + dyz)/2 − dz² is −0.05, with z along the axis of Vzz. These counts move charge from anions to cations, so they compare only between sites with like neighbours, and to about 0.03 electron. A positive imbalance makes Vzz more positive, but uneven p orbitals, which aren't counted, often outweigh it.", "The isomer shift is against a source in Pt, from the density at the nucleus by a straight line that is fitted to the measured shifts of 12 sites. It misses those by nearly a fifth of their range, so the shift isn't given as a value.", "The remaining notes are on the crystal's structure and ground state.", "The crystal lies 19 meV per atom above another structure of this formula, one from Alexandria in space group P6_3/mmc."]}, "run_times": {"this_property": ["r²SCAN single point with electric field gradients (6 atoms, 3,888 k-points): 81 s on 4 vCPUs (Intel Xeon).", "r²SCAN single point with electric field gradients on a coarser k-mesh as a check (6 atoms, 1,728 k-points): 49 s on 4 vCPUs (Intel Xeon).", "r²SCAN single point (6 atoms, 1,008 k-points): 36 s on 4 vCPUs (Intel Xeon).", "Together these used 11 vCPU-minutes."]}}